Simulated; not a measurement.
{"formula": "Y2MoO6", "space_group": "C2/c", "property": "electronic permittivity and Born charges", "method": {"name": "HSE06 perturbation theory, with the ions held, on the structure from r²SCAN", "program": "dft", "known_error": "In our tests of HSE06 on 19 crystals without moments, the electronic permittivity was typically 2% from the measured one, and at worst 35% too low."}, "notes": ["The indices and the reflectance, at normal incidence, hold well below the gap and above the vibrations, and the polarisability is by Clausius and Mossotti's relation. A single permittivity is a mean over directions, and the single index and the reflectance follow from the mean electronic permittivity. The principal indices are listed lowest first, and the birefringence is their spread.", "Tensors have x along a and y in the plane of a and b, and a Born tensor is that of the atom at its site's listed position, with a row for each direction of the field. An element's sites are numbered in the structure's order.", "The structure's stability wasn't tested in HSE06.", "The remaining notes are on the crystal's structure and ground state.", "The gap in r²SCAN is typically 20 to 30% too narrow, by our tests."], "structure": {"cell": {"a": 16.381, "b": 11.032, "c": 5.353, "beta": 108.41}, "sites": [["Y", "4e", 0, 0.1077, 0.25], ["Y", "4e", 0, 0.6358, 0.25], ["Y", "8f", 0.1679, 0.1162, 0.8789], ["Mo", "8f", 0.1545, 0.3594, 0.4399], ["O", "8f", 0.0722, 0.2355, 0.5838], ["O", "8f", 0.08, 0.4682, 0.4872], ["O", "8f", 0.0917, 0.0187, 0.0787], ["O", "8f", 0.106, 0.2801, 0.1339], ["O", "8f", 0.2281, 0.296, 0.7408], ["O", "8f", 0.2354, 0.4482, 0.3643]], "relaxed_in": "r²SCAN", "starting_structure": "a measured one from the Crystallography Open Database"}, "values": {"electronic_permittivity": 4.1, "refractive_index": 2.02, "principal_refractive_indices": [1.988, 2.027, 2.058], "birefringence": 0.07, "reflectance_below_the_gap": 0.115, "electronic_polarisability_Å3_per_formula_unit": 13.9, "electronic_permittivity_tensor": [[4.24, 0, 0], [0, 3.95, 0], [0, 0, 4.11]], "born_charges_e": [{"site": "Y1", "mean": 3.94, "tensor": [[4.16, 0, 0.25], [0, 3.99, 0], [0.48, 0, 3.66]]}, {"site": "Y2", "mean": 4.23, "tensor": [[4.79, 0, -0.18], [0, 3.54, 0], [0.07, 0, 4.37]]}, {"site": "Y3", "mean": 4.15, "tensor": [[3.92, -0.11, 0.18], [0.25, 4.2, -0.58], [-0.43, 0.12, 4.33]]}, {"site": "Mo", "mean": 5.36, "tensor": [[5.94, 0.23, -0.24], [0.37, 4.91, -0.29], [0.15, -0.17, 5.24]]}, {"site": "O1", "mean": -2.49, "tensor": [[-2.62, -0.01, 0.14], [-0.01, -2.6, 0.01], [0.04, -0.05, -2.26]]}, {"site": "O2", "mean": -2.04, "tensor": [[-2.62, 1.22, 0.37], [1.14, -2.35, 0.03], [0.3, -0.06, -1.15]]}, {"site": "O3", "mean": -2.59, "tensor": [[-2.85, 0, 0.22], [-0.01, -2.46, 0.2], [0.35, 0.11, -2.47]]}, {"site": "O4", "mean": -2.13, "tensor": [[-1.35, -0.23, -0.37], [-0.08, -1.72, -0.82], [-0.49, -0.84, -3.33]]}, {"site": "O5", "mean": -2.18, "tensor": [[-1.73, 0.35, -0.87], [0.23, -1.75, 0.82], [-0.78, 0.68, -3.05]]}, {"site": "O6", "mean": -2.16, "tensor": [[-3.16, -0.99, 0.54], [-1.21, -1.99, 0.14], [0.59, 0.26, -1.33]]}]}, "ground_state": {"method": "r²SCAN", "program": "dft", "energy_above_hull_meV_per_atom": 0, "magnetic_order": "none"}, "run_times": {"this_property": ["HSE06 single point (36 atoms, 12 k-points): 89 s on 16 vCPUs (AMD EPYC).", "HSE06 DFPT permittivity and Born charges with their ground state (36 atoms, 12 k-points): 12 min on 16 vCPUs (AMD EPYC).", "Together these used 3.5 vCPU-hours."]}}